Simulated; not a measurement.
{"formula": "KSrHgBi", "space_group": "F-43m", "property": "band gap", "method": {"name": "HSE06, without phonons or spin–orbit coupling, but for the values that name the coupling", "program": "dft", "known_error": "In our tests on 56 compounds of Tl, Pb or Bi, HSE06 without spin–orbit coupling missed the measured gap by 0.5 eV on average, and was usually too wide."}, "notes": ["The change that spin–orbit coupling makes to the gap is from HSE06 made self-consistent with it.", "The gap with the coupling is the one to compare with measurement.", "In our tests on 16 gaps under 4 eV, HSE06 with the coupling was 0.2 eV narrower than measured on average, and it can be 1 eV narrower in an ionic crystal.", "Coordinates of k are in the reciprocal axes of the conventional cell.", "The remaining notes are on the crystal's structure and ground state.", "The ground state's two gaps alone don't show whether spin–orbit coupling has inverted the bands."], "caution": "Some of these results are doubtful; see the notes after them.", "structure": {"cell": {"a": 8.12}, "sites": [["K", "4a", 0, 0, 0], ["Sr", "4b", 0.5, 0.5, 0.5], ["Hg", "4c", 0.25, 0.25, 0.25], ["Bi", "4d", 0.75, 0.75, 0.75]], "relaxed_in": "r²SCAN+rVV10", "starting_structure": "a calculated one from the Open Quantum Materials Database"}, "values": {"band_gap_eV": 1.07, "gap_type": "direct", "valence_top_at": "L", "conduction_bottom_at": "L", "least_direct_gap_eV": 1.07, "band_gap_with_spin_orbit_eV": 0.6, "least_direct_gap_with_spin_orbit_eV": 0.6}, "ground_state": {"method": "r²SCAN+rVV10", "program": "dft", "energy_above_hull_meV_per_atom": 0, "band_gap_eV": 1.04, "band_gap_with_spin_orbit_eV": 0.53, "magnetic_order": "none"}, "notes_on_the_results": {"notes": ["The valence bands are as high at a point near k = (0.42, 0.42, 0.42), to within 0.01 eV.", "In so narrow a gap the coupling may have inverted the bands, which this calculation doesn't check."]}, "run_times": {"this_property": ["HSE06 single point with band energies (4 atoms, 5×5×5 k-mesh, bands at 6 k-points): 10 s on 16 vCPUs (AMD EPYC).", "HSE06+SOC single point with band energies (4 atoms, 5×5×5 k-mesh, bands at 2 k-points): 69 s on 16 vCPUs (AMD EPYC).", "Together these used 21 vCPU-minutes."]}}